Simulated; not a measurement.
{"formula": "VIr3", "space_group": "Pm-3m", "property": "lattice thermal conductivity", "of": {"temperature_K": 300}, "method": {"name": "the phonons' Boltzmann equation with three-phonon, four-phonon and isotope scattering but none by electrons, and wave-like tunnelling between branches, on forces from r²SCAN", "program": "The DFT code, phono3py 4.13 and FourPhonon 1.3, with our own scripts for the force constants", "known_error": "In our test on six metals, against the lattice's part in published calculations that have the electrons' scattering, three came within 15% and three were about 2 to 4 times too high, and four carbides and nitrides that we checked for their high values were 4 to 9 times too high."}, "notes": ["The conductivity is a mean over directions, for the perfect lattice as it is at 0 K, whether or not that survives to this temperature.", "The force constants were fitted to the forces in 72 randomly displaced supercells, without the long-range forces of Born charges, which need a gap.", "In r²SCAN the crystal has no gap, or one of under 0.1 eV. Heat that electrons carry, which is most of a good metal's, is left out, and so is their scattering of phonons. In our test, InAs, InSb and black phosphorus, whose calculated gaps are under 0.1 eV, came within 13% of their measured conductivities. Cu, TiC and θ-TaN came within 15% of the lattice's part in published calculations that have that scattering, but W was 4 times as high. Al was about 2 to 3.5 times as high as published even without it. TiN, HfN, TaC and NbC, which were checked for their high values, were 4 to 9 times as high as published lattice parts.", "The strongest bonds set the cubic forces' share, which says little of a loosely held atom.", "The carriers' medians are weighted by the heat that each mode carries, and that of the free path needn't be the product of the other two. These medians follow whichever modes still carry the heat, so more scattering can raise them.", "Branches are counted from the lowest at each wavevector.", "The phonons' mesh has 3,375 wavevectors, and a listed mode's share of the heat is that of all its equivalent wavevectors together. The modes nearest Γ also stand for the longer waves that the mesh misses, so their shares, and those of the lowest frequencies, depend on the mesh.", "Tunnelling between branches is in the conductivity, and is left out of the shares of the heat and of the medians. Tunnelling isn't calculated again for any figure in grains, with one isotope or without four-phonon scattering.", "The grains' walls are taken to scatter every phonon.", "The heat capacity and the diffusivity too are the vibrations' alone.", "The supercells' electrons are smeared by 0.2 eV, which weakens any anomaly that comes from the Fermi surface.", "Wavevectors q are in the reciprocal axes of the conventional cell.", "The values leave out spin–orbit coupling.", "The remaining notes are on the crystal's structure and ground state.", "A real form can lie above another if it is made at high pressure or temperature. DFT can also misrank two forms, as r²SCAN puts rutile above anatase, and hcp Co above bcc."], "caution": "The crystal's structure or ground state is in some doubt; see the notes after the results.", "structure": {"cell": {"a": 3.81}, "sites": [["V", "1a", 0, 0, 0], ["Ir", "3c", 0, 0.5, 0.5]], "relaxed_in": "r²SCAN", "starting_structure": "a measured one from the Crystallography Open Database"}, "values": {"conductivity_W_per_m_K": 13, "isotopically_pure_conductivity_W_per_m_K": 13, "conductivity_in_100_nm_grains_W_per_m_K": 10, "lattice_thermal_diffusivity_mm2_per_s": 4.5, "isochoric_heat_capacity_MJ_per_m3_K": 2.84, "heat_carriers": {"median_free_path_nm": 14, "median_speed_km_per_s": 2.1, "median_lifetime_ps": 7.5, "percent_of_heat_capacity_that_carries_half_the_heat": 11}, "frequency_below_which_heat_is_carried_cm-1": {"50%": 124, "90%": 199}, "percent_of_heat_by_frequency_cm-1": {"0 to 25": 4, "25 to 50": 12, "50 to 75": 6, "75 to 100": 15, "100 to 125": 13, "125 to 150": 13, "150 to 175": 18, "175 to 200": 9, "200 to 225": 6, "over 225": 4}, "percent_of_heat_by_branch": {"1": 14, "2": 15, "3": 21, "4": 6, "5": 5, "6": 9, "7 to 12": 30}, "modes_that_carry_the_most_heat": [{"branch": 3, "at": "q = (1/15, 0, 0)", "equivalent_wavevectors": 6, "frequency_cm-1": 31, "speed_km_per_s": 5.2, "lifetime_ps": 99, "percent_of_heat": 5.4}, {"branch": 1, "at": "q = (1/15, 1/15, 0)", "equivalent_wavevectors": 12, "frequency_cm-1": 24, "speed_km_per_s": 2.8, "lifetime_ps": 85, "percent_of_heat": 2.2}, {"branch": 3, "at": "q = (1/15, 1/15, 0)", "equivalent_wavevectors": 12, "frequency_cm-1": 48, "speed_km_per_s": 5.4, "lifetime_ps": 16, "percent_of_heat": 1.6}, {"branch": 3, "at": "q = (1/5, 2/15, 1/15)", "equivalent_wavevectors": 48, "frequency_cm-1": 111, "speed_km_per_s": 3.6, "lifetime_ps": 9.4, "percent_of_heat": 1.2}, {"branch": 1, "at": "q = (1/15, 0, 0)", "equivalent_wavevectors": 6, "frequency_cm-1": 22, "speed_km_per_s": 3.7, "lifetime_ps": 39, "percent_of_heat": 1.1}, {"branch": 2, "at": "q = (1/15, 0, 0)", "equivalent_wavevectors": 6, "frequency_cm-1": 22, "speed_km_per_s": 3.7, "lifetime_ps": 39, "percent_of_heat": 1.1}, {"branch": 3, "at": "q = (2/15, 1/15, 0)", "equivalent_wavevectors": 24, "frequency_cm-1": 71, "speed_km_per_s": 4.8, "lifetime_ps": 7.6, "percent_of_heat": 1.0}, {"branch": 1, "at": "q = (2/15, 1/15, 0)", "equivalent_wavevectors": 24, "frequency_cm-1": 40, "speed_km_per_s": 3.2, "lifetime_ps": 18, "percent_of_heat": 1.0}], "heat_capacity_weighted_anharmonic_linewidth_percent_of_frequency": 0.91, "cubic_forces_at_classical_thermal_displacements_percent_of_harmonic": 14, "four_phonon_percent_of_heat_carrying_phonons_scattering": 14, "tunnelling_percent_of_conductivity": 2}, "ground_state": {"method": "r²SCAN", "program": "dft", "energy_above_hull_meV_per_atom": 19, "magnetic_order": "none"}, "notes_on_the_results": {"notes": ["The conductivity would be 21% higher without four-phonon scattering, and 6% lower in the relaxation-time approximation.", "Our own correction for the longest sound waves, which phono3py's mesh samples poorly, gives 5% of the conductivity.", "A separate calculation of its harmonic spectrum, by frozen waves, found no imaginary mode at its own wavevectors.", "The remaining notes are on the crystal's structure and ground state.", "The crystal lies 19 meV per atom above another structure of this formula, one from the Materials Project in space group P6_3/mmc."]}, "run_times": {"this_property": ["Drawing of randomly displaced supercells: 1 s on 4 vCPUs (AMD EPYC).", "r²SCAN single point, 68 runs: from 10 s (20 atoms, 60 k-points) to 45 s (32 atoms, 96 k-points) on 16 vCPUs (AMD EPYC), summing to 22 min.", "r²SCAN single point, 8 runs (16 atoms): from 17 s (4×4×4 k-mesh) to 33 s (84 k-points) on 4 vCPUs (AMD EPYC), summing to 3.1 min.", "phono3py and FourPhonon, phonon Boltzmann transport with three-phonon scattering and randomly sampled four-phonon processes, after a fit of force constants to given forces (4 atoms, 3,375 three-phonon q-points): 86 s on 16 vCPUs (Intel Xeon).", "Together these used 6.6 vCPU-hours."]}}